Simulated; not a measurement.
{"formula": "Ba2Zr2Si3O12", "space_group": "P2_13", "property": "elastic stiffness", "method": {"name": "r²SCAN, from the stresses under small strains with the atoms relaxed, at 0 K", "program": "dft", "known_error": "In our tests of r²SCAN on semiconductors and insulators without moments, the bulk modulus was typically 6% from the measured one (167 crystals), and the shear modulus 4%, mostly too high (57)."}, "notes": ["The remaining notes are on the crystal's structure and ground state.", "The gap in r²SCAN is typically 20 to 30% too narrow, by our tests."], "caution": "Some of these results are doubtful; see the notes after them.", "structure": {"cell": {"a": 10.332}, "sites": [["Ba", "4a", 0.0508, 0.0508, 0.0508], ["Ba", "4a", 0.8206, 0.8206, 0.8206], ["Zr", "4a", 0.3353, 0.3353, 0.3353], ["Zr", "4a", 0.6045, 0.6045, 0.6045], ["Si", "12b", 0.0234, 0.211, 0.378], ["O", "12b", 0.0148, 0.5488, 0.7661], ["O", "12b", 0.0157, 0.0639, 0.3211], ["O", "12b", 0.0535, 0.807, 0.2214], ["O", "12b", 0.0952, 0.8283, 0.7492]], "relaxed_in": "r²SCAN", "starting_structure": "a calculated one from the Materials Project"}, "values": {"bulk_modulus_GPa": null, "shear_modulus_GPa": null, "young_modulus_GPa": null, "poisson_ratio": null, "elastically_stable": null, "elastic_constants_GPa": null, "density_g_per_cm3": 4.42}, "ground_state": {"method": "r²SCAN", "program": "dft", "energy_above_hull_meV_per_atom": 23, "magnetic_order": "none"}, "notes_on_the_results": {"notes": ["A strain of about 1% moves atoms by up to 0.88 Å, and that cell ends about 13 meV per atom below the relaxed crystal. So the crystal is unstable, or only a small barrier keeps it from a lower structure, and there are no reliable elastic constants. Atoms of the site O1, counting that element's sites in the structure's order, move furthest, one of them roughly along [1−1−1], under the strain ε₂ = −1%, ε₅ = +1.5%.", "A linear fit to the stresses all the same gives, in GPa, C₁₁ = 98.9, C₁₂ = 68.9, C₄₄ = 36.7 (atoms relaxed under strains of about 1%). Hill's mean of those gives a bulk modulus of 78.9 GPa and a shear modulus of 25.6 GPa. These numbers may be far off, and don't count as results.", "That fit includes the lower structure's stress, so its numbers aren't this crystal's."]}, "run_times": {"this_property": ["r²SCAN relaxation in a fixed cell for the elastic constants, 2 runs (76 atoms, 3×3×3 k-mesh): 4.1 min (10 steps) and 4.2 min (9 steps) on 16 vCPUs (Intel Xeon)."]}}